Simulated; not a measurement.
{"formula": "CsHgCl2", "space_group": "I4/mmm", "property": "band gap", "method": {"name": "HSE06, without phonons or spin–orbit coupling, but for the values that name the coupling", "program": "dft", "known_error": "In our tests on 27 semiconductors to which it gave under 1 eV, HSE06 missed the measured gap by 0.2 eV on average."}, "notes": ["The change that spin–orbit coupling makes to the gap is from HSE06 made self-consistent with it.", "Coordinates of k are in the reciprocal axes of the conventional cell.", "The remaining notes are on the crystal's structure and ground state.", "The ground state's two gaps alone don't show whether spin–orbit coupling has inverted the bands."], "caution": "Some of these results are doubtful; see the notes after them.", "values": {"band_gap_eV": 0.09, "gap_type": "direct", "valence_top_at": "zone-boundary point k = (0, 0, 1)", "conduction_bottom_at": "zone-boundary point k = (0, 0, 1)", "least_direct_gap_eV": 0.09, "band_gap_with_spin_orbit_eV": 0.09, "least_direct_gap_with_spin_orbit_eV": 0.09}, "structure": {"cell": {"a": 7.481, "c": 9.202}, "sites": [["Cs", "4c", 0, 0.5, 0], ["Hg", "4e", 0, 0, 0.1444], ["Cl", "8f", 0.25, 0.25, 0.25]], "relaxed_in": "r²SCAN+rVV10", "starting_structure": "a calculated one from the Alexandria database"}, "ground_state": {"method": "r²SCAN+rVV10", "program": "dft", "energy_above_hull_meV_per_atom": 49, "band_gap_eV": 0.0, "band_gap_with_spin_orbit_eV": 0.06, "magnetic_order": "none"}, "notes_on_the_results": {"notes": ["In so narrow a gap the coupling may have inverted the bands, which this calculation doesn't check.", "The remaining notes are on the crystal's structure and ground state.", "The crystal's relaxation began in space group I4mm with 8 atoms in the primitive cell, and ended within 0.03 Å of the higher symmetry of space group I4/mmm.", "The ground state's bands, in r²SCAN+rVV10, touch or overlap only slightly, and that functional can close a real gap."]}, "run_times": {"this_property": ["HSE06 single point with band energies, 6 runs (8 atoms): from 14 s to 39 s (both of those: 75 k-points, bands at 3 k-points) on 16 vCPUs, summing to 2.5 min.", "HSE06+SOC single point with band energies, 3 runs (8 atoms, 45 k-points, bands at 3 k-points): 76 s to 1.8 min each on 16 vCPUs, summing to 4.8 min.", "Together these used 1.9 vCPU-hours."]}}